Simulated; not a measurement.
{"material": "amorphous SiO₂/largely crystalline HfO₂ with an oxide layer of 75% V and 25% Ca", "family": "dipole layers between amorphous silica and largely crystalline hafnia", "design": {"dopant": "Ca", "codopant": "V", "share": 75}, "added_cations_1e14_per_cm2": {"Ca": 1.81, "V": 5.44}, "method": "Learned potentials made this structure. NEP89 quenched the two films, and PET-MAD relaxed them, and then, with every mass set to 25 u, melted the middle of the stack at 5000 K, held it at 3200 K for 4.5 ps, cooled it to 1400 K in 9 ps and then to 100 K, and relaxed it. r²SCAN at 500 eV (PAW, Γ point, dipole correction) then relaxed it for up to 12 steps, towards 0.12 eV/Å. Atoms tagged 0 stayed where the potentials put them, and those tagged 2 moved as one body. The undoped stacks' and crystalline oxides' values were calculated beforehand in the DFT code, with the same PAW files. A threshold shift is the vacuum step of a blank, which is the same stack with a layer of HfO₂, less this stack's.", "check_against_measurements": "This method missed its check: for six elements, differences between mean shifts were 0.32 V off, where 0.25 was allowed and predicting no change gives 0.44. That supports a large change's direction, and not its size. The other quantities are unchecked. No measured shift was compared for Ca. No measured shift was compared for V.", "limits": "There is no silicon channel, gate metal or fixed charge, and the layer was put at the interface by hand. The potentials have no explicit long-range electrostatics. PET-MAD's energies favour large dipoles more than r²SCAN's do, so it probably exaggerates differences between layers. The slab's free faces can set its gap. The melt's height is fixed by an assumed volume for each oxide, which the added thickness mostly repeats.", "note": "This is one small glass. Its step scatters from glass to glass by 0.6 to 1.2 V, depending on the layer, so only the mean of many is a prediction. A state's shares are as the DFT code divides it among the atoms, and another division would give other shares.", "zero_of_the_shifts": "The blank only adds HfO₂ to HfO₂, which should shift nothing, yet its vacuum step lies 0.26 ± 0.05 V from that of the stack with no layer, for an unknown cause. So the zero of these shifts is unsure by about that much, and those from the blank were mostly more negative than the measured ones.", "threshold_shift_of_all_cells_V": {"mean": -0.392, "standard_error": 0.072, "cells": 125, "mean_from_the_stack_with_no_layer": -0.116}, "r2SCAN": {"vacuum_step_hafnia_less_silica_eV": -0.493, "slab_gap_eV": 1.965, "highest_filled_state_shares": {"O": 0.96, "Si": 0.0, "Hf": 0.04, "V": 0.0, "Ca": 0.0}, "lowest_empty_state_shares": {"O": 0.25, "Si": 0.0, "Hf": 0.03, "V": 0.72, "Ca": 0.0}, "threshold_shift_V": -0.054, "largest_force_left_eV_per_angstrom": 0.29, "dopants": {"Ca": {"effective_coordination_number": 5.21, "oxygen_bond_angstrom": 2.356, "share_of_its_oxygens_on_Si": 0.18, "share_of_its_oxygens_on_Hf": 0.36}, "V": {"effective_coordination_number": 3.68, "oxygen_bond_angstrom": 1.715, "share_of_its_oxygens_on_Si": 0.04, "share_of_its_oxygens_on_Hf": 0.65}}, "Si_O_Si_bridges": 47, "oxygens_on_one_Si": 3, "O_O_bonds": 0}, "structure_from_the_learned_potentials": {"cell_angstrom": [10.5, 10.5, 29.0], "elements": "O O Si Si O O O O O Si O O O Si Si Si O O Si O Si O O Si O Si O Si O O O O O O O Si Si O Si O Si Si Si O O O Si Si O Si O O O O Si O O Si O O O O O O Si O O O O O Si O Hf O O O O Hf Hf Hf O O O O O Hf O Hf O Hf O O O O Hf Hf O O Hf O O O Hf Hf Hf O O O O Hf O O Hf O O Hf Hf O O O O O O O O Hf O Hf O O O O Hf O O O Hf Hf O Hf O O Hf O O V O O O O Ca O O O V V O O O O V Ca V O O O O O V", "tags": "0101110001010011111010110011101101100000001000010100000110111011010100112212122211112121211122221212111212221122211211221221111211121221222112121111111111111111111111111", "positions_angstrom": [[4.548, 9.423, 6.057], [9.793, 3.476, 9.144], [1.286, 8.733, 8.666], [0.568, 2.539, 9.514], [3.644, 1.735, 12.667], [1.81, 10.461, 12.303], [8.358, 1.677, 8.228], [8.595, 7.397, 7.521], [8.01, 4.345, 7.333], [4.326, 6.473, 10.145], [7.079, 8.586, 5.568], [0.309, 1.433, 10.667], [4.397, 6.359, 8.444], [4.321, 5.8, 6.948], [5.525, 8.578, 11.904], [3.376, 0.34, 11.911], [8.872, 8.619, 9.811], [6.446, 5.295, 14.215], [9.342, 5.781, 11.34], [0.946, 1.65, 8.21], [9.36, 7.322, 8.933], [2.76, 8.645, 7.979], [5.919, 1.298, 9.455], [3.863, 3.222, 12.074], [8.089, 6.135, 5.342], [7.242, 4.876, 5.988], [7.078, 9.088, 11.713], [4.366, 1.796, 9.541], [3.489, 0.646, 10.302], [6.336, 0.711, 5.086], [4.878, 7.977, 10.517], [2.755, 6.102, 10.361], [6.229, 2.314, 7.125], [5.59, 7.505, 13.178], [2.559, 4.162, 12.182], [0.662, 1.818, 6.599], [0.393, 9.435, 5.992], [3.767, 2.085, 8.06], [6.037, 2.273, 5.527], [2.039, 2.406, 6.023], [8.977, 3.139, 7.797], [6.831, 1.205, 8.126], [0.597, 10.436, 11.193], [0.237, 0.528, 5.693], [6.647, 10.227, 7.505], [4.456, 2.57, 5.387], [3.451, 2.866, 6.642], [8.632, 8.68, 11.42], [1.895, 8.942, 5.55], [1.828, 4.898, 10.94], [9.952, 2.892, 6.514], [6.951, 3.549, 5.016], [3.434, 4.455, 6.924], [9.718, 8.455, 5.399], [8.378, 7.651, 5.934], [4.355, 3.091, 10.521], [1.667, 3.664, 9.873], [3.227, 8.516, 6.405], [9.759, 9.81, 11.939], [0.442, 5.534, 11.417], [4.495, 9.762, 12.334], [3.613, 6.975, 6.078], [4.96, 3.874, 13.058], [5.048, 5.699, 11.448], [6.135, 9.835, 6.007], [8.914, 6.016, 9.775], [0.512, 7.299, 8.843], [8.998, 7.229, 12.056], [0.296, 9.447, 7.605], [5.799, 5.492, 6.382], [5.209, 5.697, 13.164], [1.225, 9.486, 10.063], [1.506, 0.23, 22.454], [5.34, 8.984, 21.975], [9.985, 2.273, 13.211], [0.137, 0.234, 23.927], [4.274, 7.397, 20.153], [9.342, 1.98, 23.555], [1.505, 7.23, 22.453], [9.342, 8.978, 23.557], [1.903, 5.628, 18.569], [1.154, 9.297, 15.464], [4.442, 0.284, 20.07], [7.104, 7.159, 20.314], [5.386, 7.233, 23.933], [5.861, 7.43, 18.627], [8.197, 0.23, 23.983], [3.309, 5.641, 20.004], [2.617, 1.98, 22.171], [8.439, 5.372, 19.905], [1.833, 3.644, 20.332], [9.25, 4.337, 14.754], [0.138, 7.233, 23.928], [8.197, 3.73, 23.982], [4.09, 8.979, 23.558], [6.754, 7.23, 22.459], [7.363, 2.561, 13.833], [0.09, 5.486, 21.97], [3.158, 9.123, 19.826], [7.865, 1.98, 22.171], [2.317, 4.135, 16.16], [2.375, 2.354, 18.115], [5.857, 3.348, 14.882], [1.505, 3.73, 22.454], [5.989, 0.213, 18.754], [8.197, 7.229, 23.984], [5.386, 0.232, 23.932], [7.866, 5.481, 22.17], [8.781, 1.009, 15.786], [5.732, 4.011, 18.351], [7.868, 8.979, 22.171], [5.386, 3.732, 23.933], [4.089, 5.48, 23.559], [5.158, 2.025, 18.36], [6.064, 7.159, 16.533], [4.09, 1.979, 23.56], [3.552, 5.851, 16.11], [4.526, 5.811, 18.29], [0.091, 8.984, 21.971], [5.339, 5.485, 21.976], [9.984, 5.642, 18.379], [0.137, 3.731, 23.926], [2.945, 3.731, 23.982], [5.021, 4.395, 16.455], [2.025, 0.308, 20.338], [8.729, 1.848, 20.209], [7.151, 3.716, 20.261], [6.755, 0.229, 22.46], [4.33, 3.87, 19.887], [7.875, 1.513, 18.337], [10.051, 8.381, 18.324], [2.945, 0.23, 23.982], [0.822, 3.901, 18.561], [0.09, 1.985, 21.969], [2.619, 8.98, 22.167], [7.137, 0.287, 20.414], [9.342, 5.48, 23.556], [6.754, 3.73, 22.459], [5.339, 1.985, 21.975], [3.355, 1.994, 19.905], [7.306, 9.028, 18.495], [2.944, 7.23, 23.981], [8.684, 8.971, 19.947], [2.617, 5.48, 22.169], [4.256, 2.146, 15.471], [8.829, 3.426, 13.436], [4.745, 9.127, 18.345], [10.086, 2.887, 17.258], [8.593, 4.534, 12.0], [1.702, 7.311, 20.368], [8.073, 5.825, 15.995], [3.619, 7.964, 15.995], [7.949, 7.872, 14.848], [9.666, 0.183, 19.971], [2.754, 2.478, 16.261], [0.425, 7.114, 18.978], [3.917, 5.861, 14.191], [1.511, 6.646, 16.207], [7.258, 3.345, 16.521], [7.215, 5.521, 18.321], [8.583, 2.199, 16.868], [0.026, 0.399, 14.389], [6.328, 8.104, 15.033], [9.631, 7.124, 20.291], [6.069, 9.66, 15.289], [1.628, 1.615, 15.494], [9.686, 3.592, 19.795], [2.032, 8.496, 18.228], [1.998, 8.252, 16.419]]}, "structure_after_r2SCAN": {"cell_angstrom": [10.5, 10.5, 29.0], "elements": "O O Si Si O O O O O Si O O O Si Si Si O O Si O Si O O Si O Si O Si O O O O O O O Si Si O Si O Si Si Si O O O Si Si O Si O O O O Si O O Si O O O O O O Si O O O O O Si O Hf O O O O Hf Hf Hf O O O O O Hf O Hf O Hf O O O O Hf Hf O O Hf O O O Hf Hf Hf O O O O Hf O O Hf O O Hf Hf O O O O O O O O Hf O Hf O O O O Hf O O O Hf Hf O Hf O O Hf O O V O O O O Ca O O O V V O O O O V Ca V O O O O O V", "tags": "0101110001010011111010110011101101100000001000010100000110111011010100112212122211112121211122221212111212221122211211221221111211121221222112121111111111111111111111111", "positions_angstrom": [[4.548, 9.423, 6.057], [9.807, 3.494, 9.13], [1.286, 8.733, 8.666], [0.606, 2.589, 9.488], [3.684, 1.881, 12.637], [1.835, 10.572, 12.27], [8.358, 1.677, 8.228], [8.595, 7.397, 7.521], [8.01, 4.345, 7.333], [4.336, 6.601, 10.085], [7.079, 8.586, 5.568], [0.355, 1.479, 10.627], [4.397, 6.359, 8.444], [4.321, 5.8, 6.948], [5.549, 8.759, 11.738], [3.394, 0.487, 11.898], [8.914, 8.654, 9.764], [6.582, 5.581, 14.02], [9.388, 5.84, 11.29], [0.946, 1.65, 8.21], [9.367, 7.338, 8.92], [2.76, 8.645, 7.979], [5.92, 1.313, 9.454], [3.967, 3.356, 12.036], [8.089, 6.135, 5.342], [7.242, 4.876, 5.988], [7.106, 9.229, 11.524], [4.387, 1.865, 9.534], [3.453, 0.772, 10.289], [6.336, 0.711, 5.086], [4.834, 8.138, 10.396], [2.774, 6.214, 10.353], [6.229, 2.314, 7.125], [5.664, 7.712, 13.005], [2.637, 4.266, 12.135], [0.662, 1.818, 6.599], [0.393, 9.435, 5.992], [3.767, 2.085, 8.06], [6.037, 2.273, 5.527], [2.039, 2.406, 6.023], [8.977, 3.139, 7.797], [6.831, 1.205, 8.126], [0.635, 10.486, 11.147], [0.237, 0.528, 5.693], [6.647, 10.227, 7.505], [4.456, 2.57, 5.387], [3.451, 2.866, 6.642], [8.663, 8.757, 11.372], [1.895, 8.942, 5.55], [1.878, 4.975, 10.898], [9.952, 2.892, 6.514], [6.951, 3.549, 5.016], [3.434, 4.455, 6.924], [9.718, 8.455, 5.399], [8.378, 7.651, 5.934], [4.421, 3.188, 10.472], [1.695, 3.731, 9.838], [3.227, 8.516, 6.405], [9.801, 9.863, 11.875], [0.48, 5.583, 11.384], [4.547, 9.926, 12.246], [3.613, 6.975, 6.078], [5.093, 4.061, 12.942], [5.161, 5.86, 11.307], [6.135, 9.835, 6.007], [8.916, 6.02, 9.742], [0.512, 7.299, 8.843], [9.033, 7.286, 11.971], [0.296, 9.447, 7.605], [5.799, 5.492, 6.382], [5.301, 5.929, 13.006], [1.272, 9.498, 10.057], [2.207, 0.98, 22.037], [6.042, 9.734, 21.558], [9.991, 2.244, 12.987], [0.839, 0.984, 23.51], [4.922, 8.131, 19.786], [10.044, 2.73, 23.137], [2.206, 7.98, 22.036], [10.044, 9.729, 23.14], [2.856, 6.239, 17.98], [2.214, 10.031, 14.998], [5.118, 0.967, 19.781], [7.793, 7.885, 19.889], [6.087, 7.983, 23.516], [6.518, 8.173, 18.287], [8.899, 0.98, 23.565], [4.044, 6.295, 19.636], [3.319, 2.73, 21.753], [9.164, 6.157, 19.494], [2.506, 4.474, 19.917], [9.436, 4.223, 14.786], [0.84, 7.983, 23.51], [8.899, 4.481, 23.564], [4.791, 9.729, 23.141], [7.456, 7.98, 22.042], [7.415, 2.705, 13.764], [0.792, 6.236, 21.553], [3.836, 9.838, 19.469], [8.567, 2.731, 21.754], [2.278, 4.658, 15.939], [2.808, 2.917, 17.813], [5.976, 3.724, 14.833], [2.207, 4.48, 22.036], [6.602, 0.952, 18.411], [8.898, 7.98, 23.567], [6.087, 0.982, 23.514], [8.568, 6.231, 21.753], [9.295, 1.593, 15.675], [6.464, 4.615, 18.123], [8.57, 9.73, 21.754], [6.088, 4.482, 23.516], [4.791, 6.23, 23.142], [5.608, 2.672, 18.026], [6.787, 7.814, 16.269], [4.792, 2.729, 23.143], [3.714, 6.204, 15.947], [5.478, 6.416, 18.136], [0.792, 9.735, 21.553], [6.041, 6.235, 21.559], [10.802, 6.424, 18.029], [0.839, 4.482, 23.508], [3.646, 4.481, 23.564], [5.082, 4.805, 16.35], [2.683, 1.012, 19.944], [9.358, 2.646, 19.74], [7.777, 4.492, 19.877], [7.456, 0.979, 22.042], [4.994, 4.489, 19.624], [8.292, 2.447, 17.994], [10.683, 9.22, 17.864], [3.647, 0.98, 23.565], [1.482, 4.661, 18.179], [0.792, 2.735, 21.551], [3.32, 9.731, 21.75], [7.835, 1.012, 20.01], [10.043, 6.23, 23.138], [7.455, 4.481, 22.042], [6.04, 2.736, 21.558], [4.007, 2.665, 19.53], [7.949, 9.814, 18.088], [3.646, 7.98, 23.563], [9.339, 9.804, 19.515], [3.319, 6.231, 21.752], [4.345, 2.547, 15.241], [8.908, 3.413, 13.352], [5.37, 9.856, 17.96], [10.532, 3.545, 17.105], [8.661, 4.62, 12.037], [2.367, 7.987, 19.904], [8.366, 6.278, 15.494], [4.295, 8.202, 15.724], [8.179, 8.324, 14.204], [10.322, 1.004, 19.447], [2.876, 2.994, 16.006], [1.093, 7.974, 18.504], [3.995, 6.067, 13.99], [1.843, 7.515, 15.937], [7.445, 3.973, 16.272], [8.063, 6.109, 17.861], [9.099, 3.015, 16.425], [0.37, 0.59, 14.348], [6.603, 8.573, 14.687], [10.32, 7.959, 19.84], [6.366, 10.146, 14.794], [1.704, 2.1, 15.359], [10.338, 4.405, 19.475], [2.671, 9.263, 17.837], [2.762, 8.92, 16.071]]}, "run_times": ["melt and quench of 2 cells with the learned potential PET-MAD, 64 runs (169 atoms): 3,159 to 12,857 s each on 4 vCPUs (AMD EPYC, Intel Xeon).", "r²SCAN relaxation, 128 runs (169 atoms): 112 to 1,063 s each on 16 vCPUs (AMD EPYC, Intel Xeon).", "HSE06 single point, 4 runs (169 atoms): 953 to 1,256 s each on 16 vCPUs (AMD EPYC, Intel Xeon)."]}